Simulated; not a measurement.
{"film": "amorphous In–Ga–Zn oxide (In:Ga:Zn = 4:2:3)", "defect": "an added H₂ molecule", "series": "H₂ molecules in amorphous In–Ga–Zn oxide (In:Ga:Zn = 4:2:3), from site to site", "method": "Plane-wave PAW DFT in our DFT code, at the one k-point (¼, ¼, ¼) and at the film's own fixed lattice. r²SCAN found the structures, with the middle of a smooth cutoff at 330 eV in the searches and then at 540 eV. HSE06, DD-PBE0 and HISS are single points at those structures, at 510 eV. DD-PBE0 has 1/ε∞ = 0.267 of exact exchange, by the film's calculated ε∞, and HISS is a double range-separated hybrid. An even number of electrons was relaxed without spin, and then tested for a lower magnetic state in r²SCAN, but in the hybrids only at saddles with a narrow gap. \"HSE06, relaxed\" is no single point, but has each structure converged again in HSE06. At each charge DFT relaxed starting structures about the site, and for a full shell that stayed there a learned potential proposed more. The lowest form at the site was taken, which needn't be the lowest in the cell. Where hops were searched, it then settled, step by step, into any lower minimum that it reaches with its electrons kept, either over less than 0.2 eV or, if that minimum is no hop away, by a way no higher than its lowest hop. Values are for the settled form unless they say otherwise. Only intact H₂ was searched, and a split pair may lie lower. Its turning is treated as a harmonic vibration, which is crude in a wide void. A formation energy has the Fermi level at the conduction edge, counts O from ½O₂ and H from ½H₂ at rest, and has Kumagai and Oba's correction for a charge's images. A level (q/q′) is the Fermi level at which those charges tie. Levels are counted from the same method's conduction edge in the perfect cell, with its atoms at rest, so a negative one is in the gap and a positive one in the band. That edge is at Γ, from a 2×2×2 mesh. Electrons that spread over more than a quarter of the atoms are the band's, and give no value. Atoms' shares and charges, lengths and harmonic wavenumbers are r²SCAN's. A free energy adds the ideal gas and three modes for each atom that comes or goes, and no other change in the film's vibrations or edges. To see whether the glass itself had relaxed, each full shell's form was undone, with any missing O put back in the best of up to 25 holes. A form one hop away wasn't, and may include such a gain. It's the end of one of the lowest few hops, and others may end lower. In, Ga and Zn count as bonded to O within 2.65, 2.35 and 2.5 Å, and to H within 2.45, 2.2 and 2.25. A bond to O is broken or made if it passes that by 0.15 Å on both sides. Coordinates are in Å from the O, the vacant site, the H or the middle of two H.", "film's_making": "The film is modelled by 6 cubic, periodic and stoichiometric cells of 168 atoms, with no surface and no hydrogen of their own. A learned potential cooled each from a melt, at 10 K/ps from 1,900 to 700 K, at no pressure. 2 more of this film's cells were dropped for beginning to crystallise. r²SCAN relaxed the cells to zero pressure, though a cube keeps a shear stress of about 1 GPa, and aged them: it put a vacancy (neutral, and +2) or a proton at each O, or a hydride beside each metal atom, relaxed, undid that and relaxed again, and kept any form that was over 0.04 eV lower with no O–O or metal–metal bond. A wider search can still find lower ones. A sputtered or ALD film isn't made so, and its structure may differ.", "known_errors": "At 34 sites r²SCAN's search was repeated with twice the effort and another seed. Of their 60 forms, 49 kept their energy within 0.05 eV. Seven came out lower, by up to 0.4 eV (about 30% of r²SCAN's gap), and four higher, by up to 0.75. Forms in five compositions were relaxed again in cells eight times as large, in r²SCAN at the lower cutoff and with no new search. Some bare vacancies then gave their electrons to the band, and fell by 0.4 to 1.5 eV (30% of r²SCAN's gap or more), so the small cell can hold forms that a film wouldn't. They were all three neutral ones whose filled level lay within 0.3 eV of the conduction edge, three of 13 from there to 0.7, and seven of nine at +1 within 0.6, but none of 13 deeper forms. With electrons kept at the defect, 39 levels moved by 0.05 eV (root mean square; 4% of that gap), and 81 formation energies by 0.06, but 20 others, in which more than five atoms move over 0.5 Å, by 0.18 (15%). At the same structures, 16 r²SCAN levels differed in VASP by 0.04 eV, and 40 formation energies by 0.07 (root mean squares; 3 and 5% of the gap). From each method's conduction edge, 29 levels lay on average 0.57 eV higher in r²SCAN than in the RPA with G₀W₀'s edge, and 0.40 higher in HSE06 (19 and 14% of G₀W₀'s gap). DD-PBE0's and HISS's differed from the RPA's by 2 and 5% of it (root mean squares), though their gaps are 17% wider.", "lab_check": "We found no measured energy of H₂ in such a film, so that is unchecked. In crystalline ZnO, r²SCAN's harmonic H–H stretch was 1.4% under the one that measured lines imply.", "cell": {"atoms": "In32 Ga16 Zn24 O96", "side_Å": 12.91, "film's_density_g/cm³": 6.04}, "site": "cell 5, site 77, an O that was chosen beside its cell's widest void", "cell's_gap_eV": {"r²SCAN": 1.12, "HSE06": 2.2, "DD-PBE0": 3.06, "HISS": 3.15, "HSE06, relaxed": 2.27}, "charges": [{"charge": "0", "starting_structures": "33, of which 2 went to another place or bonding", "hydrogen_is": "H₂", "hydrogen": [{"nearest_O_Å": 2.441, "other_H_Å": 0.751, "Bader_charge_e": -0.1}, {"nearest_O_Å": 2.252, "other_H_Å": 0.751, "Bader_charge_e": 0.08}], "from_the_chosen_site_Å": 2.47, "film's_change": {"furthest_move": "In by 0.48 Å", "bonds_broken": "2 In–O", "bonds_made": "1 In–O"}, "atoms_within_3.5_Å_xyz": "H 0.15 -0.09 0.33; H -0.15 0.09 -0.33; O -2.06 -1.26 -0.56; O 2.24 1.14 0.60; O -0.76 1.39 -2.06; Zn 0.49 2.21 1.33; Zn -1.00 -2.41 0.68; O 1.53 -0.70 -2.19; O 1.28 -1.45 2.04; O -1.53 2.02 1.26; In -2.76 0.16 0.93; Ga 2.67 -0.59 1.29; O -1.75 -1.30 2.24; In 2.63 1.01 -1.52; Zn -0.08 -0.72 3.28; O 0.43 -3.43 -0.02; O 0.11 1.19 3.24", "H's_wavenumbers_cm⁻¹": [4231, 609, 592, 515, 356, 295], "formation_energy_eV": {"r²SCAN": 0.18, "HSE06": 0.3, "DD-PBE0": 0.28, "HISS": 0.23, "HSE06, relaxed": 0.3}, "to_add_for_a_free_energy_eV": {"for its H, against 0.05 bar of H₂": {"100 °C": 0.61, "250 °C": 0.83, "400 °C": 1.04}}}], "note_on_the_runs": "A run of rough relaxations has up to four, with the time of all and the steps of the longest.", "run_times": ["rough r²SCAN relaxations of a search, in our DFT code, 11 runs (168 to 170 atoms): 48 to 586 s each on 8 vCPUs (AMD EPYC).", "relaxations with a learned potential, and not DFT (170 atoms): 9 s on one shared H100.", "r²SCAN relaxation and single point, in our DFT code, 3 runs (168 to 170 atoms): 231 to 261 s each on 8 vCPUs (AMD EPYC).", "single points in HSE06, DD-PBE0, HISS, with the search for lower states, in our DFT code, 2 runs (168 to 170 atoms): 37 to 76 s each on one H200.", "HSE06 relaxation and single point, in our DFT code, 2 runs (168 to 170 atoms): 23 to 36 s each on one H200.", "r²SCAN force constants by finite differences, in our DFT code (170 atoms): 500 s on 8 vCPUs (AMD EPYC).", "the molecule H₂ in each method, in our DFT code (2 atoms): 179 s on 8 vCPUs (AMD EPYC).", "single points in r²SCAN, HSE06, DD-PBE0, HISS, with the search for lower states, in our DFT code (168 atoms): 124 s on one H200.", "single points in HSE06, with the search for lower states, in our DFT code (168 atoms): 43 s on one H200."]}